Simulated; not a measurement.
{"formula": "GaVO2", "space_group": "C2/m", "property": "magnetic moments under pressure", "method": {"name": "r²SCAN+U (U = 1 eV on V), from cells of slightly less and more volume with the shape and atoms relaxed, at 0 K", "program": "dft", "known_error": "In our tests of r²SCAN on three strongly magnetic metals, the net moment's fall with pressure was within 12% of the measured one in two of them, but three times too small in YFe₂, and in 29 crystals whose d ln m/d ln V was 1 or more, another meta-GGA found no magnetic order in half, and typically differed by a factor of two in the rest."}, "notes": ["The remaining notes are on the crystal's structure and ground state.", "r²SCAN+U can choose the wrong magnetic order, or give one to a crystal that really has none.", "With a U, an order of the d orbitals can distort a crystal far more than it really does."], "caution": "The crystal's structure or ground state is in some doubt; see the notes after the results.", "values": {"log_moment_slope_with_log_volume": 0.45, "hydrostatic_bulk_modulus_GPa": 128}, "structure": {"cell": {"a": 5.069, "b": 2.898, "c": 6.461, "beta": 104.19}, "sites": [["Ga", "2a", 0, 0, 0], ["V", "2d", 0, 0.5, 0.5], ["O", "4i", 0.1063, 0, 0.326]], "relaxed_in": "r²SCAN+U (U = 1 eV on V)", "starting_structure": "a calculated one from the Alexandria database"}, "ground_state": {"method": "r²SCAN+U", "program": "dft", "energy_above_hull_meV_per_atom": 179, "magnetic_order": "antiferromagnetic"}, "notes_on_the_results": {"notes": ["With 2% less and more volume (steps of 0.02 in ln V), and the shape and atoms relaxed, in the same magnetic order, the pressure changes by +2.69 and −2.42 GPa, which is a bulk modulus of 128 GPa. Each 1% of volume changes a by 0.53%, b by 0.35% and c by 0.14%, and the angles too.", "The integral of the spin density's size, which is 0.49 μB per atom, changes by −0.92% when squeezed and by +0.90% when stretched, so d ln m/d ln V is 0.45.", "The remaining notes are on the crystal's structure and ground state.", "The crystal's relaxation began in space group R-3m with 4 atoms in the primitive cell, and didn't keep that symmetry.", "The crystal comes out as a metal with its U, which suits insulators: a U favours moments, and an order of charges or orbitals that would open a gap can be missed."]}, "run_times": {"this_property": ["r²SCAN+U relaxation in a fixed cell, 7 runs (8 atoms, 1,080 k-points, spin-polarised): from 18 s (1 step) to 41 s (4 steps) on 16 vCPUs (AMD EPYC), summing to 3.6 min."]}}